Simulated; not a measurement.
{"formula": "Rb2SnBr6", "space_group": "Fm-3m", "property": "the gap's shift by zero-point motion and by warming, and its slope", "method": {"name": "the gap with temperature, starting from the crystal as relaxed in r²SCAN+rVV10", "program": "VASP 6.6.1; our DFT code; the learned potential PET-OMAD; the learned potential PET-MAD", "settings": {"functional": "r2SCAN"}, "run_in": "r²SCAN", "in_general": "Second-order perturbation theory (Allen, Heine and Cardona, non-adiabatic) shifts the ground state's band edges by PBEsol's or r²SCAN's harmonic phonons, corrected for long polar waves. Thermal expansion comes from a learned potential, which relaxes the crystal itself, and its effect from the ground state's method. Anharmonicity, spin–orbit coupling and excitons are omitted. PBE's zero-point shifts mostly lie within 25% of measured ones (Miglio and others, 2020), and slopes are usually too gentle. A run that names no functional takes r²SCAN where the tool allows that for the crystal, and otherwise PBEsol. In our tests on 15 crystals, r²SCAN's zero-point shifts were 40% over measured ones at the median. PBEsol's shifts are ABINIT's or Quantum ESPRESSO 7.5's, with our own pseudopotentials. r²SCAN's are VASP's, from displaced supercells. Our scripts join the sums and work out α, the expansion, supercells' force constants and, outside ABINIT, the longest waves."}, "structure": {"cell": {"a": 10.588}, "sites": [["Rb", "8c", 0.25, 0.25, 0.25], ["Sn", "4a", 0, 0, 0], ["Br", "24e", 0.2468, 0, 0]], "relaxed_in": "r²SCAN+rVV10", "starting_structure": "a calculated one from the Materials Project"}, "values": {"zero-point_shift_of_the_gap_with_r²SCAN's_phonons_in_meV": null, "shift_of_the_gap_at_300_K_from_the_static_crystal's_with_r²SCAN's_phonons_in_meV": null, "change_of_the_gap_with_temperature_near_300_K_with_r²SCAN's_phonons_in_meV/K": null, "change_of_the_gap_with_temperature_near_300_K_at_a_fixed_lattice_with_r²SCAN's_phonons_in_meV/K": null, "zero-point_shift_of_the_gap_at_a_fixed_lattice_with_r²SCAN's_phonons_in_meV": null, "shift_of_the_gap_at_300_K_at_a_fixed_lattice_with_r²SCAN's_phonons_in_meV": null, "band_gap_at_300_K_with_r²SCAN's_phonons_in_eV": null, "Fröhlich_coupling_α_of_the_more_strongly_coupled_carrier_with_r²SCAN's_phonons": null}, "notes_on_the_results": {"notes": ["The gap with temperature, by the non-adiabatic theory of Allen, Heine and Cardona in VASP, with r²SCAN's electrons and harmonic phonons in the ground state's own cell: no result. In r²SCAN it has an imaginary phonon, of 1i meV, away from Γ, so there are no harmonic vibrations to average over. So soft a mode depends on the functional and the meshes, and needn't mean that the crystal distorts. That phonon's wave vector is (1, 0, 0), in the reciprocal axes of the printed cell."]}, "run_times": {"this_calculation": ["Our DFT code, r²SCAN single point (9 atoms, 4×4×4 k-mesh): 5 s on 4 vCPUs (AMD EPYC).", "Our DFT code, r²SCAN DFPT permittivity and Born charges with their ground state (9 atoms, 4×4×4 k-mesh, further k-points of its own for the field's response): 22 s on 4 vCPUs (AMD EPYC).", "The learned potential PET-OMAD, relaxation, and quasi-harmonic phonons in supercells (9-atom unit cell): 25 s on 4 vCPUs (AMD EPYC).", "The learned potential PET-MAD, relaxation, and quasi-harmonic phonons in supercells (9-atom unit cell): 36 s on 4 vCPUs (AMD EPYC)."]}}